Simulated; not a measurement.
{"formula": "Ge3Te2Se", "space_group": "P3m1", "property": "surface energy and band edges", "of": {"face": "(1 0 -1 2)", "terminations": ["GeTe2Se, with 2 Ge at 0.20 Å beneath it as cut", "2 Ge, with GeTe2Se at 0.20 Å beneath it as cut"]}, "method": {"name": "r²SCAN+rVV10 on a slab", "program": "dft"}, "notes": ["The cut breaks 7.7 Ge–Te (2.80 to 3.21 Å) and 3.8 Ge–Se (2.67 to 3.11 Å) bonds per nm², for the two new faces together.", "The slab's two sides differ, so its energy and stress are their means, and any pair of numbers is in the order of the terminations.", "The slab is bare and stoichiometric. A learned potential (PET-OMat) chose its cut.", "The values leave out spin–orbit coupling.", "The remaining notes are on the crystal's structure and ground state.", "Without spin–orbit coupling, a narrow gap in r²SCAN+rVV10 of a compound of Sb, Te, Hg or Tl can be too wide as well as too narrow.", "With spin–orbit coupling a gap in r²SCAN+rVV10 is usually too narrow, so it needn't be nearer the real one than the gap without."], "caution": "Some of these results are doubtful; see the notes after them.", "values": {"mean_surface_energy_J_per_m2": null, "ionisation_energy_eV": null, "electron_affinity_eV": null}, "structure": {"cell": {"a": 4.093, "c": 10.596}, "sites": [["Ge", "1a", 0, 0, 0], ["Ge", "1b", "1/3", "2/3", 0.309], ["Ge", "1c", "2/3", "1/3", 0.6558], ["Te", "1a", 0, 0, 0.4506], ["Te", "1b", "1/3", "2/3", 0.797], ["Se", "1c", "2/3", "1/3", 0.1179]], "relaxed_in": "r²SCAN+rVV10", "starting_structure": "a calculated one from the Open Quantum Materials Database", "slab": {"atoms": 42, "thickness_A": 20.6, "surface_cell": {"a": 4.09, "b": 12.75, "gamma": 90.0}}}, "ground_state": {"method": "r²SCAN+rVV10", "program": "dft", "energy_above_hull_meV_per_atom": 45, "magnetic_order": "none"}, "notes_on_the_results": {"notes": ["As cut, the slab seems to have an electric field inside, from a polar cut or from charge that passes between its sides, and it wasn't relaxed. Another termination of this face needn't have one. Such a field tilts a slab's levels, and makes its energy depend on its thickness. So its figures are unreliable, and none is given as a value.", "The remaining notes are on the crystal's structure and ground state.", "Learned potentials relaxed some other structures of this formula and put them higher, and DFT didn't calculate them, so one may still be lower."], "on_the_method": {"known_error": "None applies, since it gives no value."}}, "run_times": {"this_property": ["The learned potential PET-OMat, first guess at the structure, which DFT may not use (6 atoms): 9 s on 4 vCPUs (AMD EPYC).", "The learned potential PET-OMat, screening and relaxations of candidate slabs, 6 runs (at most 128 atoms): from 28 s (1 face) to 2.9 min (13 faces) on 16 vCPUs, summing to 7.4 min.", "r²SCAN+rVV10 single point, 38 runs: from 12 s (12 atoms, 196 k-points, cell with vacuum) to 7.1 min (84 atoms, 35 k-points, cell with vacuum) on 16 vCPUs, summing to 71 min.", "r²SCAN+rVV10 single point, 8 runs: from 11 s (6 atoms, 196 k-points) to 57 s (12 atoms, 140 k-points) on 4 vCPUs (AMD EPYC), summing to 3.9 min.", "r²SCAN+rVV10 relaxation in a fixed cell, 6 runs (cell with vacuum): from 44 s (24 atoms, 18 k-points, 6 steps) to 2.7 min (72 atoms, 9 k-points, 7 steps) on 16 vCPUs (AMD EPYC), summing to 10 min.", "r²SCAN+rVV10 single point with band energies, 3 runs (cell with vacuum): from 78 s (36 atoms, 21 k-points, bands at 21 k-points) to 3.5 min (72 atoms, 12 k-points, bands at 14 k-points) on 16 vCPUs (AMD EPYC), summing to 8.0 min.", "r²SCAN+rVV10 single point with band energies (6 atoms, 144 k-points, bands at 1 k-point): 10 s on 4 vCPUs (AMD EPYC).", "HSE06 single point with band energies (6 atoms, 144 k-points, bands at 7 k-points): 41 s on 16 vCPUs (AMD EPYC).", "HSE06 single point (24 atoms, 8 k-points, cell with vacuum): 12 min on 16 vCPUs (AMD EPYC).", "HSE06 single point, 2 runs (48 atoms, 4 k-points, cell with vacuum): 2.1 to 2.2 min each on 16 vCPUs (AMD EPYC).", "Together these used 31 vCPU-hours.", "These runs were for 12 cuts of its faces together."]}}